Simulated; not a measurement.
{"formula": "La3Mg7In4", "space_group": "C2/m", "property": "plasma frequency and Fermi velocity", "method": {"name": "r²SCAN", "program": "The DFT code and BoltzTraP2 26.3.1", "known_error": "In our tests on 28 metals, its plasma frequencies missed the measured ones by 13% in the median and were mostly too high, most of all in the magnets Fe and FeSn, at 1.7 and 2.6 times the measured."}, "notes": ["BoltzTraP2 interpolated the bands from 2984 irreducible k-points. The sums over the Fermi surface are at 300 K, without spin–orbit coupling. The plasma frequency is Drude's, unscreened. All electrons are taken to have one mean free path λ, which isn't calculated. Correlations that make electrons heavier are left out."], "structure": {"cell": {"a": 17.772, "b": 4.829, "c": 10.628, "beta": 125.85}, "sites": [["La", "2a", 0, 0, 0], ["La", "4i", 0.2979, 0, 0.2926], ["Mg", "2c", 0, 0, 0.5], ["Mg", "4i", 0.1559, 0, 0.4288], ["Mg", "4i", 0.3317, 0, 0.9817], ["Mg", "4i", 0.4962, 0, 0.6879], ["In", "4i", 0.129, 0, 0.8456], ["In", "4i", 0.35, 0, 0.7319]], "relaxed_in": "r²SCAN", "starting_structure": "a calculated one from the Alexandria database"}, "values": {"plasma_frequency_eV": 2.38, "rms_fermi_velocity_1e5_m_per_s": 4.01, "resistivity_times_mean_free_path_1e-16_ohm_m2": 37.8, "lowest_plasma_frequency_eV": 2.03, "highest_plasma_frequency_eV": 2.77, "resistivity_times_mean_free_path_along_best_axis_1e-16_ohm_m2": 29.0, "resistivity_times_mean_free_path_along_worst_axis_1e-16_ohm_m2": 53.2}, "ground_state": {"method": "r²SCAN", "program": "dft", "energy_above_hull_meV_per_atom": 10, "magnetic_order": "none"}, "notes_on_the_results": {"notes": ["The plasma frequency is 2.77 eV along b, 2.26 at 10° from the normal to the ab plane and 2.03 at 10° from a, with a root mean square of 2.38.", "The resistivity times λ is 29.0 × 10⁻¹⁶ Ω m² along b, 38.4 at 4° from the normal to the ab plane and 53.2 at 4° from a, with a harmonic mean of 37.8."]}, "run_times": {"this_property": ["r²SCAN single point with band energies, 10 runs (14 atoms, 135 k-points): from 11 s (bands at 64 k-points) to 2.0 min (bands at 1,492 k-points) on 16 vCPUs, summing to 9.7 min.", "BoltzTraP2, band interpolation and Boltzmann transport, 5 runs (14 atoms, 7 bands): from 2 s (64 irreducible k-points) to 34 s (2,984 irreducible k-points) on 4 vCPUs (AMD EPYC), summing to 48 s.", "Together these used 2.6 vCPU-hours."]}}